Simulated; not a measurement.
{"series": "Capture at the (0/-1) level of a vacancy on a cation's site, in several hosts", "what_changes": "the host", "about": "These values are gathered from the members' own records, and the series may have further members that aren't given here. A pair of members is compared in the methods that have both. The methods disagree on it if two put it in opposite orders, each by more than any stated margin, and it's otherwise too close to tell if one is within that margin. Signs are counted likewise. A percentage is null where the mean size is within the margin. Agreement between methods doesn't show that they're right.", "quantities": [{"quantity": "the level above the valence band, in eV", "methods_and_checks": ["DFT, in supercells of 120 to 224 sites, with the screened hybrid HSE06, r²SCAN with 1/ε∞ of exact exchange (DD-r²SCAN), the middle-range hybrid HISS and plain r²SCAN. Each has its own band edges and its own curves, along the line between the two charges' minima. A small v is a vacancy. HSE06's levels passed their lab check, missing 55 measured ones, mostly in Si, Ge and GaN, by 0.13 eV on average (10% of the gap), while HISS's and r²SCAN's failed it. HSE06's differences within a host missed by 0.14 eV, nearly their own mean size, its only three in oxides were about 0.4 eV too shallow, and no gate oxide or silicon nitride was checked."], "members": [{"member": "v_In in In₀.₅Ga₀.₅As, with In and Ga in alternate (001) planes (the real alloy is mostly random)", "note": "Its own record has further notes. It's outside the gap in HISS."}, {"member": "v_Mo in bulk 2H-MoS₂", "note": "Its own record has further notes.", "r²SCAN": 0.01}, {"member": "v_Ga in zinc-blende GaAs", "note": "Its own record has further notes.", "r²SCAN": 0.03}, {"member": "v_W in bulk 2H-WSe₂", "note": "Its own record has further notes."}, {"member": "v_Cd in zinc-blende CdTe", "note": "-1 is never the stable charge. Its own record has further notes."}, {"member": "v_W in bulk 2H-WS₂", "note": "Its own record has further notes."}, {"member": "v_B in zinc-blende BAs", "note": "Its own record has further notes.", "HISS": 0.97}, {"member": "v_Cu in cuprite Cu₂O", "note": "Its own record has further notes."}, {"member": "v_Al in zinc-blende AlAs", "note": "Its own record has further notes.", "DD-r²SCAN": 0.84, "HISS": 0.94}, {"member": "v_Zn in zinc-blende ZnTe", "note": "Its own record has further notes. It's outside the gap in r²SCAN.", "HISS": 0.46}, {"member": "v_Ga in zinc-blende GaP", "note": "Its own record has further notes.", "HISS": 0.73}, {"member": "v_Zn in zinc-blende ZnSe", "note": "Its own record has further notes. It's outside the gap in r²SCAN.", "r²SCAN": -0.07}, {"member": "v_Zn in wurtzite ZnO", "note": "Its own record has further notes."}, {"member": "v_In in bixbyite In₂O₃", "note": "It lies on site 2 of In's 2 kinds (6 O at a mean 2.19 Å in the crystal). -1 is never the stable charge. Its own record has further notes.", "DD-r²SCAN": 2.59, "HISS": 2.62, "r²SCAN": 1.31}, {"member": "v_Ga in crystalline InGaZnO₄, with Ga and Zn ordered in rows", "note": "-1 is never the stable charge. Its own record has further notes.", "DD-r²SCAN": 2.45, "HISS": 2.43}, {"member": "v_Ga in wurtzite GaN", "note": "Its own record has further notes.", "DD-r²SCAN": 1.7, "HISS": 1.84, "r²SCAN": 0.99}, {"member": "v_Zn in zinc-blende ZnS", "note": "-1 is never the stable charge. Its own record has further notes.", "DD-r²SCAN": 1.05, "HISS": 1.25}, {"member": "v_Ti in rutile TiO₂", "note": "-1 is never the stable charge. Its own record has further notes.", "DD-r²SCAN": 1.43, "HISS": 1.85, "r²SCAN": 0.65}, {"member": "v_Ge in rutile GeO₂", "note": "Its own record has further notes.", "DD-r²SCAN": 2.3, "HISS": 2.28, "r²SCAN": 0.88}, {"member": "v_Zr in monoclinic ZrO₂", "note": "Its own record has further notes.", "DD-r²SCAN": 2.19, "HISS": 2.5, "r²SCAN": 1.12}, {"member": "v_Al in rhombohedral LaAlO₃", "note": "-1 is never the stable charge. Its own record has further notes.", "DD-r²SCAN": 1.6, "HISS": 1.64}, {"member": "v_La in rhombohedral LaAlO₃", "note": "Its own record has further notes.", "DD-r²SCAN": 1.02, "HISS": 1.02}, {"member": "v_B in bulk hexagonal BN", "note": "Its own record has further notes.", "HISS": 2.37, "r²SCAN": 1.05}, {"member": "v_Al in wurtzite AlN", "note": "Its own record has further notes.", "DD-r²SCAN": 2.51, "HISS": 2.44, "r²SCAN": 1.52}, {"member": "v_Hf in Hf₀.₅Zr₀.₅O₂ in hafnia's polar orthorhombic form, with Hf and Zr in alternate (001) planes", "note": "Its own record has further notes.", "DD-r²SCAN": 1.76, "HISS": 2.09, "r²SCAN": 0.68}, {"member": "v_Zr in Hf₀.₅Zr₀.₅O₂ in hafnia's polar orthorhombic form, with Hf and Zr in alternate (001) planes", "note": "Its own record has further notes.", "DD-r²SCAN": 1.73, "HISS": 2.06, "r²SCAN": 0.65}, {"member": "v_Y in bixbyite Y₂O₃", "DD-r²SCAN": 2.71, "HISS": 2.55}, {"member": "v_Sc in bixbyite Sc₂O₃", "DD-r²SCAN": 2.5, "HISS": 2.52, "r²SCAN": 1.21}, {"member": "v_Hf in monoclinic HfO₂", "note": "Its own record has further notes.", "DD-r²SCAN": 2.26, "HISS": 2.51, "r²SCAN": 1.12}, {"member": "v_Si in β-Si₃N₄", "note": "Its own record has further notes.", "DD-r²SCAN": 1.83, "HISS": 1.75}, {"member": "v_B in cubic BN", "note": "Its own record has further notes.", "DD-r²SCAN": 2.65, "HISS": 2.65, "r²SCAN": 1.66}, {"member": "v_Hf in polar orthorhombic HfO₂", "note": "Its own record has further notes.", "DD-r²SCAN": 1.82, "HISS": 2.13}, {"member": "v_Si in zircon, ZrSiO₄", "note": "Its own record has further notes.", "DD-r²SCAN": 2.93, "HISS": 2.82}, {"member": "v_Mg in rock-salt MgO", "note": "Its own record has further notes.", "DD-r²SCAN": 1.9}, {"member": "v_Al in θ-Al₂O₃", "note": "Its own record has further notes.", "DD-r²SCAN": 2.25, "HISS": 1.65, "r²SCAN": 0.46}, {"member": "v_Hf in hafnon, HfSiO₄", "note": "-1 is never the stable charge. Its own record has further notes.", "DD-r²SCAN": 2.39, "HISS": 2.5, "r²SCAN": 0.85}, {"member": "v_Si in hafnon, HfSiO₄", "note": "Its own record has further notes. The search for starts, in HSE06 or r²SCAN, met a state well under its own lowest v_Si(0), at this charge or another, in which the host had rearranged further or another defect had formed. That state wasn't taken as a start.", "DD-r²SCAN": 3.02, "HISS": 2.84}, {"member": "v_Al in α-Al₂O₃", "note": "Its own record has further notes.", "DD-r²SCAN": 2.6, "HISS": 2.06, "r²SCAN": 0.79}, {"member": "v_Ca in fluorite CaF₂", "note": "Its own record has further notes."}, {"member": "v_Be in wurtzite BeO", "note": "Its own record has further notes.", "DD-r²SCAN": 2.96, "HISS": 2.32, "r²SCAN": 1.12}]}, {"quantity": "the mean of the two charges' relaxation energies, in eV", "methods_and_checks": ["DFT, in supercells of 120 to 224 sites, with the screened hybrid HSE06, r²SCAN with 1/ε∞ of exact exchange (DD-r²SCAN), the middle-range hybrid HISS and plain r²SCAN. Each has its own band edges and its own curves, along the line between the two charges' minima. A small v is a vacancy. These missed their lab check: 20 in HSE06, mostly in GaN, were too large by 0.17 eV on average (53% of their mean), as an offset and not a factor, though changes within a host were good to 28%."], "members": [{"member": "v_In in In₀.₅Ga₀.₅As, with In and Ga in alternate (001) planes (the real alloy is mostly random)", "note": "Its own record has further notes."}, {"member": "v_Mo in bulk 2H-MoS₂", "note": "Its own record has further notes.", "DD-r²SCAN": 0.02, "HISS": 0.07, "r²SCAN": 0.01}, {"member": "v_Ga in zinc-blende GaAs", "note": "Its own record has further notes. r²SCAN's rests on an extended curve."}, {"member": "v_W in bulk 2H-WSe₂", "note": "Its own record has further notes.", "DD-r²SCAN": 0.08, "HISS": 0.09, "r²SCAN": 0.07}, {"member": "v_Cd in zinc-blende CdTe", "note": "-1 is never the stable charge. Its own record has further notes. HSE06's, DD-r²SCAN's and r²SCAN's rest on an extended curve. In HISS the relaxation energy of v_Cd(0) is from a calculated point that the curves leave out, where the carrier has partly spread.", "HISS": 1.28}, {"member": "v_W in bulk 2H-WS₂", "note": "Its own record has further notes.", "DD-r²SCAN": 0.07, "HISS": 0.09, "r²SCAN": 0.06}, {"member": "v_B in zinc-blende BAs", "note": "Its own record has further notes.", "r²SCAN": 0.09}, {"member": "v_Cu in cuprite Cu₂O", "note": "Its own record has further notes. DD-r²SCAN's rests on an extended curve.", "DD-r²SCAN": 0.06, "HISS": 0.11}, {"member": "v_Al in zinc-blende AlAs", "note": "Its own record has further notes."}, {"member": "v_Zn in zinc-blende ZnTe", "note": "Its own record has further notes. HSE06's, DD-r²SCAN's, HISS's and r²SCAN's rest on an extended curve."}, {"member": "v_Ga in zinc-blende GaP", "note": "Its own record has further notes."}, {"member": "v_Zn in zinc-blende ZnSe", "note": "Its own record has further notes. HSE06's, DD-r²SCAN's and r²SCAN's rest on an extended curve."}, {"member": "v_Zn in wurtzite ZnO", "note": "Its own record has further notes.", "DD-r²SCAN": 0.85}, {"member": "v_In in bixbyite In₂O₃", "note": "It lies on site 2 of In's 2 kinds (6 O at a mean 2.19 Å in the crystal). -1 is never the stable charge. Its own record has further notes.", "DD-r²SCAN": 1.52, "HISS": 1.61, "r²SCAN": 1.08}, {"member": "v_Ga in crystalline InGaZnO₄, with Ga and Zn ordered in rows", "note": "-1 is never the stable charge. Its own record has further notes.", "HISS": 1.63, "r²SCAN": 1.02}, {"member": "v_Ga in wurtzite GaN", "note": "Its own record has further notes."}, {"member": "v_Zn in zinc-blende ZnS", "note": "-1 is never the stable charge. Its own record has further notes. HSE06's, DD-r²SCAN's and r²SCAN's rest on an extended curve. In HISS the relaxation energy of v_Zn(0) is from a calculated point that the curves leave out, where the carrier has partly spread.", "HISS": 2.16}, {"member": "v_Ti in rutile TiO₂", "note": "-1 is never the stable charge. Its own record has further notes. HSE06's, DD-r²SCAN's and r²SCAN's rest on an extended curve.", "DD-r²SCAN": 1.59, "HISS": 1.85}, {"member": "v_Ge in rutile GeO₂", "note": "Its own record has further notes.", "DD-r²SCAN": 1.32, "HISS": 1.48, "r²SCAN": 0.87}, {"member": "v_Zr in monoclinic ZrO₂", "note": "Its own record has further notes. HSE06's, DD-r²SCAN's, HISS's and r²SCAN's rest on an extended curve.", "DD-r²SCAN": 3.42, "HISS": 3.85, "r²SCAN": 2.6}, {"member": "v_Al in rhombohedral LaAlO₃", "note": "-1 is never the stable charge. Its own record has further notes. HSE06's and r²SCAN's rest on an extended curve.", "DD-r²SCAN": 1.53, "HISS": 1.67}, {"member": "v_La in rhombohedral LaAlO₃", "note": "Its own record has further notes. HSE06's, DD-r²SCAN's and HISS's rest on an extended curve.", "DD-r²SCAN": 1.24, "HISS": 1.43}, {"member": "v_B in bulk hexagonal BN", "note": "Its own record has further notes."}, {"member": "v_Al in wurtzite AlN", "note": "Its own record has further notes."}, {"member": "v_Hf in Hf₀.₅Zr₀.₅O₂ in hafnia's polar orthorhombic form, with Hf and Zr in alternate (001) planes", "note": "Its own record has further notes.", "DD-r²SCAN": 3.35, "HISS": 3.72, "r²SCAN": 2.55}, {"member": "v_Zr in Hf₀.₅Zr₀.₅O₂ in hafnia's polar orthorhombic form, with Hf and Zr in alternate (001) planes", "note": "Its own record has further notes. HSE06's, HISS's and r²SCAN's rest on an extended curve.", "DD-r²SCAN": 3.39, "HISS": 4.1, "r²SCAN": 2.68}, {"member": "v_Y in bixbyite Y₂O₃", "DD-r²SCAN": 1.65, "HISS": 1.69}, {"member": "v_Sc in bixbyite Sc₂O₃", "DD-r²SCAN": 1.6, "HISS": 1.69}, {"member": "v_Hf in monoclinic HfO₂", "note": "Its own record has further notes.", "DD-r²SCAN": 3.35, "HISS": 3.63, "r²SCAN": 2.56}, {"member": "v_Si in β-Si₃N₄", "note": "Its own record has further notes. r²SCAN's rests on an extended curve.", "DD-r²SCAN": 0.92, "HISS": 0.97}, {"member": "v_B in cubic BN", "note": "Its own record has further notes."}, {"member": "v_Hf in polar orthorhombic HfO₂", "note": "Its own record has further notes.", "DD-r²SCAN": 3.46, "HISS": 3.83, "r²SCAN": 2.6}, {"member": "v_Si in zircon, ZrSiO₄", "note": "Its own record has further notes.", "HISS": 1.64}, {"member": "v_Mg in rock-salt MgO", "note": "Its own record has further notes. HSE06's and r²SCAN's rest on an extended curve.", "HISS": 1.53}, {"member": "v_Al in θ-Al₂O₃", "note": "Its own record has further notes. HSE06's and r²SCAN's rest on an extended curve.", "DD-r²SCAN": 1.64, "HISS": 1.64, "r²SCAN": 0.94}, {"member": "v_Hf in hafnon, HfSiO₄", "note": "-1 is never the stable charge. Its own record has further notes. r²SCAN's rests on an extended curve.", "DD-r²SCAN": 4.19, "HISS": 4.52, "r²SCAN": 2.64}, {"member": "v_Si in hafnon, HfSiO₄", "note": "Its own record has further notes.", "DD-r²SCAN": 1.58, "HISS": 1.65}, {"member": "v_Al in α-Al₂O₃", "note": "Its own record has further notes.", "DD-r²SCAN": 1.54, "HISS": 1.54}, {"member": "v_Ca in fluorite CaF₂", "note": "Its own record has further notes. r²SCAN's rests on an extended curve.", "r²SCAN": 2.76}, {"member": "v_Be in wurtzite BeO", "note": "Its own record has further notes.", "DD-r²SCAN": 1.43}]}, {"quantity": "the classical barrier to capturing an electron, in eV, where the level is in the gap and the curves give one under 2.5", "methods_and_checks": ["DFT, in supercells of 120 to 224 sites, with the screened hybrid HSE06, r²SCAN with 1/ε∞ of exact exchange (DD-r²SCAN), the middle-range hybrid HISS and plain r²SCAN. Each has its own band edges and its own curves, along the line between the two charges' minima. A small v is a vacancy. These missed their lab check: half of 16 in HSE06 were 0.12 to 2.3 eV where the measured activation energy is under 0.09, so a high one doesn't show that the real capture is slow."], "members": [{"member": "v_In in In₀.₅Ga₀.₅As, with In and Ga in alternate (001) planes (the real alloy is mostly random)", "note": "Its own record has further notes."}, {"member": "v_Mo in bulk 2H-MoS₂", "note": "Its own record has further notes. HSE06's is not found, as the level stops moving."}, {"member": "v_Ga in zinc-blende GaAs", "note": "Its own record has further notes. HSE06's, DD-r²SCAN's, HISS's and r²SCAN's rest on an extended curve."}, {"member": "v_W in bulk 2H-WSe₂", "note": "Its own record has further notes. HSE06's is over 2.5."}, {"member": "v_Cd in zinc-blende CdTe", "note": "-1 is never the stable charge. Its own record has further notes.", "DD-r²SCAN": 0.05, "r²SCAN": 0.09}, {"member": "v_W in bulk 2H-WS₂", "note": "Its own record has further notes. HSE06's is over 2.5."}, {"member": "v_B in zinc-blende BAs", "note": "Its own record has further notes. HSE06's and DD-r²SCAN's rest on an extended curve."}, {"member": "v_Cu in cuprite Cu₂O", "note": "Its own record has further notes. HSE06's is over 2.5."}, {"member": "v_Al in zinc-blende AlAs", "note": "Its own record has further notes. HSE06's, DD-r²SCAN's and HISS's rest on an extended curve."}, {"member": "v_Zn in zinc-blende ZnTe", "note": "Its own record has further notes."}, {"member": "v_Ga in zinc-blende GaP", "note": "Its own record has further notes. HSE06's, DD-r²SCAN's and r²SCAN's rest on an extended curve."}, {"member": "v_Zn in zinc-blende ZnSe", "note": "Its own record has further notes. DD-r²SCAN's rests on an extended curve.", "DD-r²SCAN": 0.01}, {"member": "v_Zn in wurtzite ZnO", "note": "Its own record has further notes. HSE06's is 0.4 to 0.6, by where the extension begins. DD-r²SCAN's, HISS's and r²SCAN's rest on an extended curve. In HSE06 the range of the electron's barrier includes an extension from a point at which two orbitals seem to mix, which tends to be too high."}, {"member": "v_In in bixbyite In₂O₃", "note": "It lies on site 2 of In's 2 kinds (6 O at a mean 2.19 Å in the crystal). -1 is never the stable charge. Its own record has further notes.", "DD-r²SCAN": 0.06, "HISS": 0.08}, {"member": "v_Ga in crystalline InGaZnO₄, with Ga and Zn ordered in rows", "note": "-1 is never the stable charge. Its own record has further notes.", "DD-r²SCAN": 0.0, "HISS": 0.0, "r²SCAN": 0.02}, {"member": "v_Ga in wurtzite GaN", "note": "Its own record has further notes. HSE06's and HISS's rest on an extended curve."}, {"member": "v_Zn in zinc-blende ZnS", "note": "-1 is never the stable charge. Its own record has further notes. DD-r²SCAN's rests on an extended curve.", "DD-r²SCAN": 0.03, "HISS": 0.0, "r²SCAN": 0.0}, {"member": "v_Ti in rutile TiO₂", "note": "-1 is never the stable charge. Its own record has further notes. HSE06's, DD-r²SCAN's and r²SCAN's rest on an extended curve.", "DD-r²SCAN": 0.05, "HISS": 0.05, "r²SCAN": 0.01}, {"member": "v_Ge in rutile GeO₂", "note": "Its own record has further notes."}, {"member": "v_Zr in monoclinic ZrO₂", "note": "Its own record has further notes. HSE06's, DD-r²SCAN's, HISS's and r²SCAN's rest on an extended curve.", "DD-r²SCAN": 0.03}, {"member": "v_Al in rhombohedral LaAlO₃", "note": "-1 is never the stable charge. Its own record has further notes."}, {"member": "v_La in rhombohedral LaAlO₃", "note": "Its own record has further notes. HSE06's is over 2.5. HISS's rests on an extended curve."}, {"member": "v_B in bulk hexagonal BN", "note": "Its own record has further notes. HSE06's is over 2.5."}, {"member": "v_Al in wurtzite AlN", "note": "Its own record has further notes. HSE06's is over 2.5."}, {"member": "v_Hf in Hf₀.₅Zr₀.₅O₂ in hafnia's polar orthorhombic form, with Hf and Zr in alternate (001) planes", "note": "Its own record has further notes. HSE06's, DD-r²SCAN's, HISS's and r²SCAN's rest on an extended curve.", "DD-r²SCAN": 0.0, "r²SCAN": 0.0}, {"member": "v_Zr in Hf₀.₅Zr₀.₅O₂ in hafnia's polar orthorhombic form, with Hf and Zr in alternate (001) planes", "note": "Its own record has further notes. HSE06's, DD-r²SCAN's, HISS's and r²SCAN's rest on an extended curve.", "DD-r²SCAN": 0.0, "HISS": 0.05, "r²SCAN": 0.0}, {"member": "v_Y in bixbyite Y₂O₃"}, {"member": "v_Sc in bixbyite Sc₂O₃"}, {"member": "v_Hf in monoclinic HfO₂", "note": "Its own record has further notes. HSE06's, DD-r²SCAN's, HISS's and r²SCAN's rest on an extended curve.", "DD-r²SCAN": 0.0, "HISS": 0.07, "r²SCAN": 0.01}, {"member": "v_Si in β-Si₃N₄", "note": "Its own record has further notes. HSE06's is over 2.5."}, {"member": "v_B in cubic BN", "note": "Its own record has further notes. HSE06's is over 2.5."}, {"member": "v_Hf in polar orthorhombic HfO₂", "note": "Its own record has further notes. HSE06's, HISS's and r²SCAN's rest on an extended curve.", "HISS": 0.01, "r²SCAN": 0.0}, {"member": "v_Si in zircon, ZrSiO₄", "note": "Its own record has further notes. HSE06's, DD-r²SCAN's and HISS's rest on an extended curve."}, {"member": "v_Mg in rock-salt MgO", "note": "Its own record has further notes. HSE06's is over 2.5."}, {"member": "v_Al in θ-Al₂O₃", "note": "Its own record has further notes. HSE06's is over 2.5."}, {"member": "v_Hf in hafnon, HfSiO₄", "note": "-1 is never the stable charge. Its own record has further notes. HSE06's is 0.0 to 0.5, by where the extension begins."}, {"member": "v_Si in hafnon, HfSiO₄", "note": "Its own record has further notes. DD-r²SCAN's and HISS's rest on an extended curve."}, {"member": "v_Al in α-Al₂O₃", "note": "Its own record has further notes. HSE06's is not found, as the level stops moving. In HSE06 the carrier moves to other atoms on the way to the conduction band, and the curves follow it."}, {"member": "v_Ca in fluorite CaF₂", "note": "Its own record has further notes. HSE06's is not found, as the level stops moving."}, {"member": "v_Be in wurtzite BeO", "note": "Its own record has further notes. HSE06's is over 2.5. In HSE06 the carrier moves to other atoms on the way to the conduction band, and the curves follow it."}]}, {"quantity": "the classical barrier to capturing a hole, in eV, where the level is in the gap and the curves give one under 2.5", "methods_and_checks": ["DFT, in supercells of 120 to 224 sites, with the screened hybrid HSE06, r²SCAN with 1/ε∞ of exact exchange (DD-r²SCAN), the middle-range hybrid HISS and plain r²SCAN. Each has its own band edges and its own curves, along the line between the two charges' minima. A small v is a vacancy. These missed their lab check: half of 16 in HSE06 were 0.12 to 2.3 eV where the measured activation energy is under 0.09, so a high one doesn't show that the real capture is slow."], "members": [{"member": "v_In in In₀.₅Ga₀.₅As, with In and Ga in alternate (001) planes (the real alloy is mostly random)", "note": "Its own record has further notes."}, {"member": "v_Mo in bulk 2H-MoS₂", "note": "Its own record has further notes.", "r²SCAN": 0.0}, {"member": "v_Ga in zinc-blende GaAs", "note": "Its own record has further notes. HSE06's, DD-r²SCAN's, HISS's and r²SCAN's rest on an extended curve.", "DD-r²SCAN": 0.01, "r²SCAN": 0.03}, {"member": "v_W in bulk 2H-WSe₂", "note": "Its own record has further notes. HSE06's, DD-r²SCAN's, HISS's and r²SCAN's rest on an extended curve."}, {"member": "v_Cd in zinc-blende CdTe", "note": "-1 is never the stable charge. Its own record has further notes. HSE06's, DD-r²SCAN's, HISS's and r²SCAN's rest on an extended curve."}, {"member": "v_W in bulk 2H-WS₂", "note": "Its own record has further notes. HSE06's is 0.1 to 0.4, by where the extension begins. r²SCAN's rests on an extended curve.", "HISS": 0.05, "r²SCAN": 0.01}, {"member": "v_B in zinc-blende BAs", "note": "Its own record has further notes. HSE06's, DD-r²SCAN's, HISS's and r²SCAN's rest on an extended curve."}, {"member": "v_Cu in cuprite Cu₂O", "note": "Its own record has further notes. HSE06's, DD-r²SCAN's and HISS's rest on an extended curve."}, {"member": "v_Al in zinc-blende AlAs", "note": "Its own record has further notes. HSE06's, DD-r²SCAN's, HISS's and r²SCAN's rest on an extended curve."}, {"member": "v_Zn in zinc-blende ZnTe", "note": "Its own record has further notes. HSE06's is 0.2 to 0.4, by where the extension begins. DD-r²SCAN's and HISS's rest on an extended curve."}, {"member": "v_Ga in zinc-blende GaP", "note": "Its own record has further notes. HSE06's, DD-r²SCAN's, HISS's and r²SCAN's rest on an extended curve.", "r²SCAN": 0.03}, {"member": "v_Zn in zinc-blende ZnSe", "note": "Its own record has further notes. HSE06's is 0.1 to 0.3, by where the extension begins."}, {"member": "v_Zn in wurtzite ZnO", "note": "Its own record has further notes. HSE06's and HISS's rest on an extended curve.", "HISS": 0.05, "r²SCAN": 0.0}, {"member": "v_In in bixbyite In₂O₃", "note": "It lies on site 2 of In's 2 kinds (6 O at a mean 2.19 Å in the crystal). -1 is never the stable charge. Its own record has further notes. HSE06's, DD-r²SCAN's and r²SCAN's rest on an extended curve.", "r²SCAN": 0.08}, {"member": "v_Ga in crystalline InGaZnO₄, with Ga and Zn ordered in rows", "note": "-1 is never the stable charge. Its own record has further notes. HSE06's, DD-r²SCAN's, HISS's and r²SCAN's rest on an extended curve.", "r²SCAN": 0.0}, {"member": "v_Ga in wurtzite GaN", "note": "Its own record has further notes. HSE06's and HISS's rest on an extended curve."}, {"member": "v_Zn in zinc-blende ZnS", "note": "-1 is never the stable charge. Its own record has further notes. HSE06's is not found, as the level stops moving. HISS's and r²SCAN's rest on an extended curve."}, {"member": "v_Ti in rutile TiO₂", "note": "-1 is never the stable charge. Its own record has further notes. HSE06's, DD-r²SCAN's and r²SCAN's rest on an extended curve.", "DD-r²SCAN": 0.0, "HISS": 0.0}, {"member": "v_Ge in rutile GeO₂", "note": "Its own record has further notes. r²SCAN's rests on an extended curve.", "r²SCAN": 0.0}, {"member": "v_Zr in monoclinic ZrO₂", "note": "Its own record has further notes.", "DD-r²SCAN": 0.03, "HISS": 0.05, "r²SCAN": 0.11}, {"member": "v_Al in rhombohedral LaAlO₃", "note": "-1 is never the stable charge. Its own record has further notes. HSE06's, DD-r²SCAN's and r²SCAN's rest on an extended curve.", "DD-r²SCAN": 0.0, "HISS": 0.0, "r²SCAN": 0.07}, {"member": "v_La in rhombohedral LaAlO₃", "note": "Its own record has further notes. HSE06's, DD-r²SCAN's and HISS's rest on an extended curve.", "DD-r²SCAN": 0.0, "HISS": 0.02}, {"member": "v_B in bulk hexagonal BN", "note": "Its own record has further notes. DD-r²SCAN's rests on an extended curve."}, {"member": "v_Al in wurtzite AlN", "note": "Its own record has further notes. HISS's and r²SCAN's rest on an extended curve."}, {"member": "v_Hf in Hf₀.₅Zr₀.₅O₂ in hafnia's polar orthorhombic form, with Hf and Zr in alternate (001) planes", "note": "Its own record has further notes."}, {"member": "v_Zr in Hf₀.₅Zr₀.₅O₂ in hafnia's polar orthorhombic form, with Hf and Zr in alternate (001) planes", "note": "Its own record has further notes."}, {"member": "v_Y in bixbyite Y₂O₃", "note": "HSE06's, DD-r²SCAN's, HISS's and r²SCAN's rest on an extended curve.", "r²SCAN": 0.02}, {"member": "v_Sc in bixbyite Sc₂O₃", "note": "HSE06's, DD-r²SCAN's, HISS's and r²SCAN's rest on an extended curve.", "r²SCAN": 0.01}, {"member": "v_Hf in monoclinic HfO₂", "note": "Its own record has further notes.", "DD-r²SCAN": 0.03, "HISS": 0.06}, {"member": "v_Si in β-Si₃N₄", "note": "Its own record has further notes. HSE06's, DD-r²SCAN's and r²SCAN's rest on an extended curve.", "r²SCAN": 0.0}, {"member": "v_B in cubic BN", "note": "Its own record has further notes."}, {"member": "v_Hf in polar orthorhombic HfO₂", "note": "Its own record has further notes."}, {"member": "v_Si in zircon, ZrSiO₄", "note": "Its own record has further notes. DD-r²SCAN's and HISS's rest on an extended curve."}, {"member": "v_Mg in rock-salt MgO", "note": "Its own record has further notes. HSE06's, DD-r²SCAN's, HISS's and r²SCAN's rest on an extended curve.", "DD-r²SCAN": 0.05, "HISS": 0.01, "r²SCAN": 0.02}, {"member": "v_Al in θ-Al₂O₃", "note": "Its own record has further notes. HSE06's, DD-r²SCAN's, HISS's and r²SCAN's rest on an extended curve.", "HISS": 0.01, "r²SCAN": 0.05}, {"member": "v_Hf in hafnon, HfSiO₄", "note": "-1 is never the stable charge. Its own record has further notes. r²SCAN's rests on an extended curve."}, {"member": "v_Si in hafnon, HfSiO₄", "note": "Its own record has further notes. HSE06's, DD-r²SCAN's and HISS's rest on an extended curve."}, {"member": "v_Al in α-Al₂O₃", "note": "Its own record has further notes. HSE06's, DD-r²SCAN's, HISS's and r²SCAN's rest on an extended curve.", "HISS": 0.05, "r²SCAN": 0.02}, {"member": "v_Ca in fluorite CaF₂", "note": "Its own record has further notes. r²SCAN's rests on an extended curve."}, {"member": "v_Be in wurtzite BeO", "note": "Its own record has further notes. HSE06's, DD-r²SCAN's, HISS's and r²SCAN's rest on an extended curve."}]}]}